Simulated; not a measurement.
{"formula": "Y2Zn4GaAl3", "space_group": "P-4m2", "property": "relaxed structure and formation energy", "method": {"name": "r²SCAN", "program": "dft", "known_error": "On alloys and other crystals with few anions or none in our tests, it missed measured formation enthalpies by 0.05 eV per atom and volumes by 1.5% on average. Its competing phases and elements may have used any of our builds. Put on one zero, their energies agreed within 0.13 meV per atom in nine of ten, but about one magnetic run in fifty ended in another state."}, "notes": ["A learned potential took the relaxation's first steps, and DFT finished it. No distortion of lower symmetry was looked for, except any that an order of spins or orbitals brings, so the crystal may be unstable against one.", "The hull is built from a list of measured and predicted phases of these elements, in the same method. Most of those were relaxed by a learned potential and then loosely by DFT, which in a few left the potential's cell as it was.", "In our tests the cohesive energies of 22 transition metals missed by 0.4 eV per atom on average, and a compound carries its elements' errors in proportion.", "The states at the Fermi level are averaged over about 0.1 eV.", "A label such as Zn1 counts that element's sites, in the structure's order.", "Our list of phases has no other structure of this formula, so none was compared."], "structure": {"cell": {"a": 4.102, "c": 10.803}, "sites": [["Y", "2g", 0, 0.5, 0.249], ["Zn", "1a", 0, 0, 0], ["Zn", "1b", 0.5, 0.5, 0], ["Zn", "2g", 0, 0.5, 0.6405], ["Ga", "1c", 0.5, 0.5, 0.5], ["Al", "1d", 0, 0, 0.5], ["Al", "2g", 0, 0.5, 0.8641]], "relaxed_in": "r²SCAN", "before_relaxation": {"source": "a calculated one from the Alexandria database", "space_group": "P-4m2", "cell": {"a": 4.164, "c": 10.733}, "sites": [["Y", "2g", 0, 0.5, 0.2483], ["Zn", "1a", 0, 0, 0], ["Zn", "1b", 0.5, 0.5, 0], ["Zn", "2g", 0, 0.5, 0.64], ["Ga", "1c", 0.5, 0.5, 0.5], ["Al", "1d", 0, 0, 0.5], ["Al", "2g", 0, 0.5, 0.8648]]}}, "values": {"formation_energy_eV_per_atom": -0.434, "energy_above_hull_meV_per_atom": 47, "cohesive_energy_eV_per_atom": 3.21, "band_gap_eV": 0.0, "states_at_fermi_level_per_eV_per_atom": 0.23, "unenhanced_sommerfeld_coefficient_mJ_per_K2_per_mol_of_atoms": 0.54, "density_g_per_cm3": 5.39, "volume_Å3_per_atom": 18.18, "magnetic_order": "none", "dimensions_of_bonding": 3, "is_polar": false, "nearest_neighbours_Å": {"Zn–Al": 2.42, "Zn–Ga": 2.55, "Y–Zn": 3.14}, "neighbours": {"Y": "8 Zn (4 at 3.14 and 4 at 3.38 Å), 6 Al (4 at 3.15 and 2 at 3.40 Å) and 2 Ga at 3.40 Å", "Zn1 and Zn2": "4 Al at 2.52 Å, 4 Zn at 2.90 Å and 4 Y at 3.38 Å [distorted cuboctahedron]", "Zn3": "3 Al (1 at 2.42 and 2 at 2.55 Å), 2 Ga at 2.55 Å and 4 Y at 3.14 Å", "Ga": "4 Zn at 2.55 Å, 4 Al at 2.90 Å and 4 Y at 3.40 Å [distorted cuboctahedron]", "Al1": "4 Zn at 2.55 Å, 4 Ga at 2.90 Å and 4 Y at 3.40 Å [distorted cuboctahedron]", "Al2": "5 Zn (1 at 2.42 and 4 at 2.52 Å) and 4 Y at 3.15 Å"}, "lowest_mixture_of_other_formulas": [{"formula": "YZn2Al2", "space_group": "I4/mmm", "share_of_atoms": 0.75, "formation_energy_eV_per_atom": -0.467, "structure_is_by_analogy": true}, {"formula": "YZn2Ga2", "space_group": "I4/mmm", "share_of_atoms": 0.25, "formation_energy_eV_per_atom": -0.524, "structure_is_by_analogy": true}], "energy_above_that_mixture_meV_per_atom": 47}, "notes_on_the_results": {"notes": ["The formation energy is relative to hcp Y (ferromagnetic in r²SCAN, unlike the real metal; the moments lower that metal by about 40 meV per Y atom), hcp Zn, α-Ga and fcc Al.", "No lower state came from starting with parallel spins."]}, "run_times": {"relaxation_and_ground_state": ["The learned potential PET-MAD, first guess at the structure, which DFT may not use (10 atoms): 10 s on 4 vCPUs (AMD EPYC).", "r²SCAN single point, 5 runs (10 atoms): from 10 s (196 k-points, light settings) to 17 s (196 k-points, spin-polarised, light settings) on 4 vCPUs (AMD EPYC), summing to 75 s.", "r²SCAN relaxation (10 atoms, 200 k-points, 6 steps): 25 s on 4 vCPUs (AMD EPYC).", "r²SCAN relaxation (10 atoms, 486 k-points, 5 steps): 12 s on 16 vCPUs (AMD EPYC).", "r²SCAN single point with band energies (10 atoms, 256 k-points, bands at 126 k-points): 10 s on 16 vCPUs (AMD EPYC).", "Together these used 13 vCPU-minutes."]}}